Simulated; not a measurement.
{"formula": "C5H9NO2PbS", "space_group": "P2_1", "property": "band gap under pressure", "method": {"name": "r²SCAN+rVV10, from cells of slightly less and more volume with the shape and atoms relaxed, at 0 K", "program": "dft", "known_error": "In our tests of r²SCAN on nine mostly stiff crystals without moments, the gap's dE/d ln V was on average 1.0 eV from the measured one and its dE/dP 7 meV per GPa, though a soft crystal's error per GPa can be many times that."}, "notes": ["Its molecules, chains or layers are only weakly bound to one another, so the modulus, and any slope per GPa, is rough.", "The slopes leave out spin–orbit coupling, which can change them.", "The remaining notes are on the crystal's structure and ground state.", "The gap in r²SCAN+rVV10 is typically 20 to 30% too narrow, by our tests.", "With spin–orbit coupling a gap in r²SCAN+rVV10 is usually too narrow, so it needn't be nearer the real one than the gap without."], "caution": "Some of these results are doubtful; see the notes after them.", "structure": {"cell": {"a": 6.211, "b": 6.139, "c": 10.131, "beta": 108.01}, "sites": [["N", "2a", 0.046, 0.0026, 0.3268], ["H", "2a", 0.0476, 0.6464, 0.8743], ["H", "2a", 0.0471, 0.8471, 0.2899], ["H", "2a", 0.1099, 0.5268, 0.6606], ["H", "2a", 0.2004, 0.9136, 0.0378], ["H", "2a", 0.2258, 0.3012, 0.0078], ["H", "2a", 0.29, 0.7871, 0.2032], ["H", "2a", 0.3455, 0.4803, 0.1486], ["H", "2a", 0.4929, 0.8949, 0.1314], ["H", "2a", 0.4802, 0.7919, 0.9027], ["Pb", "2a", 0.2942, 0.1108, 0.5583], ["C", "2a", 0.0375, 0.3929, 0.2815], ["C", "2a", 0.078, 0.1666, 0.2287], ["C", "2a", 0.3128, 0.1418, 0.2067], ["C", "2a", 0.3245, 0.9198, 0.1414], ["C", "2a", 0.3531, 0.3163, 0.11], ["O", "2a", 0.0199, 0.0462, 0.8015], ["O", "2a", 0.0624, 0.4081, 0.4116], ["S", "2a", 0.4578, 0.6497, 0.6245]], "relaxed_in": "r²SCAN+rVV10", "starting_structure": "a measured one from the Crystallography Open Database"}, "values": {"gap_slope_with_pressure_meV_per_GPa": -37.3, "gap_slope_with_log_volume_eV": 0.77, "least_direct_gap_slope_with_log_volume_eV": -0.36, "hydrostatic_bulk_modulus_GPa": 20.6}, "ground_state": {"method": "r²SCAN+rVV10", "program": "dft", "energy_above_hull_meV_per_atom": 123, "band_gap_eV": 3.43, "band_gap_with_spin_orbit_eV": 3.07, "magnetic_order": "none"}, "notes_on_the_results": {"notes": ["With 2% less and more volume (steps of 0.02 in ln V), and the shape and atoms relaxed, the pressure changes by +0.45 and −0.37 GPa, which is a bulk modulus of 20.6 GPa. Each 1% of volume changes a by 0.34%, b by 0.25% and c by 0.36%, and the angles too.", "The r²SCAN+rVV10 gap changes by −15 meV when squeezed and by +16 meV when stretched, so dE/d ln V is 0.77 eV and dE/dP is −37.3 meV per GPa.", "The least direct gap changes by +6 meV when squeezed and by −9 meV when stretched, so its dE/d ln V is −0.36 eV and its dE/dP is 17.6 meV per GPa.", "A slope of under 1 eV in the volume is within the method's error, so even its sign is unsure."]}, "run_times": {"this_property": ["r²SCAN+rVV10 relaxation in a fixed cell, 7 runs (38 atoms, 96 k-points): from 20 s (1 step) to 70 s (8 steps) on 16 vCPUs (AMD EPYC), summing to 5.7 min.", "r²SCAN+rVV10 single point with band energies, 3 runs (38 atoms, 24 k-points, bands at 45 k-points): 15 to 23 s each on 16 vCPUs (AMD EPYC), summing to 53 s.", "Together these used 1.7 vCPU-hours."]}}